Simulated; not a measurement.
{"formula": "KSrPuCl6", "space_group": "P-31c", "property": "relaxed structure and formation energy", "method": {"name": "r²SCAN+rVV10", "program": "dft", "known_error": "On compounds of Pa to Cm in our tests, with or without rVV10, it missed over 50 measured formation enthalpies by 0.07 to 0.08 eV per atom and 147 volumes by 2.2% on average."}, "notes": ["A learned potential took the relaxation's first steps, and DFT finished it. No distortion of lower symmetry was looked for, except any that an order of spins or orbitals brings, so the crystal may be unstable against one.", "The values with spin–orbit coupling rest on a further run, with no atom moved and the spins started along c. All the others leave it out. With Pa to Cm we haven't tested the coupling's effect on the formation energy against measurement, and it can differ much between functionals and between programs.", "The hull is built from a list of measured and predicted phases of these elements, in the same method. Most of those were relaxed by a learned potential and then loosely by DFT, which in a few left the potential's cell as it was.", "In our tests the cohesive energies of Th to Cm missed by up to 1 eV per atom.", "The density takes Pu's mass number as 244.", "Our list of phases has no other structure of this formula, so none was compared.", "A partly filled 5f shell has several states in r²SCAN, and a calculation can end in one that is up to 0.1 eV per atom above the lowest, with another gap and another ranking of the magnetic orders.", "The moments on plutonium are the spins alone, without the orbital moment, which opposes the spin and is usually as large or larger. The real moments on plutonium, and their order, may be quite different, or they may vanish. With five 5f electrons plutonium's real moment is about 1 μB at most, and with six it is zero, so a larger spin here doesn't mean a larger real moment.", "Plutonium has no stable isotope, so this crystal is radioactive.", "With spin–orbit coupling a gap in r²SCAN+rVV10 is usually too narrow, so it needn't be nearer the real one than the gap without.", "r²SCAN+rVV10 can choose the wrong magnetic order, or give one to a crystal that really has none."], "caution": "Some of these results are doubtful; see the notes after them.", "values": {"formation_energy_eV_per_atom": -2.554, "energy_above_hull_meV_per_atom": 75, "cohesive_energy_eV_per_atom": 4.16, "band_gap_eV": 1.13, "gap_is_direct": true, "least_direct_gap_eV": 1.13, "density_g_per_cm3": 3.3, "volume_Å3_per_atom": 32.61, "magnetic_order": "ferromagnetic", "kind_of_order_is_decided_in_this_method": false, "net_moment_μB_per_formula_unit": 5.0, "formation_energy_with_spin_orbit_eV_per_atom": -2.542, "band_gap_with_spin_orbit_eV": 0.99, "dimensions_of_bonding": 3, "is_polar": false, "nearest_neighbours_Å": {"Pu–Cl": 2.73, "Sr–Cl": 2.88, "K–Cl": 3.11}, "neighbours": {"K": "6 Cl at 3.11 Å [KCl₆ octahedron, angles 84 to 96°]", "Sr": "6 Cl at 2.88 Å [SrCl₆ octahedron, angles 78 to 96°]", "Pu": "6 Cl at 2.73 Å [PuCl₆ octahedron, angles 84 to 93°]", "Cl": "1 Pu at 2.73 Å, 1 Sr at 2.88 Å and 1 K at 3.11 Å"}, "lowest_mixture_of_other_formulas": [{"formula": "K2PuCl5", "space_group": "Pnma", "share_of_atoms": 0.444, "formation_energy_eV_per_atom": -2.459, "structure_is_from": "the Materials Project"}, {"formula": "SrCl2", "space_group": "Pnma", "share_of_atoms": 0.333, "formation_energy_eV_per_atom": -2.932, "structure_is_by_analogy": true}, {"formula": "PuCl3", "space_group": "P6_3/m", "share_of_atoms": 0.222, "formation_energy_eV_per_atom": -2.514, "structure_is_from": "the Materials Project"}], "energy_above_that_mixture_meV_per_atom": 75}, "structure": {"cell": {"a": 7.4, "c": 12.376}, "sites": [["K", "2b", 0, 0, 0], ["Sr", "2c", "1/3", "2/3", 0.25], ["Pu", "2d", "2/3", "1/3", 0.25], ["Cl", "12i", 0.0161, 0.3681, 0.6292]], "relaxed_in": "r²SCAN+rVV10", "before_relaxation": {"source": "a calculated one from the Alexandria database", "space_group": "P-31c", "cell": {"a": 7.465, "c": 13.214}, "sites": [["K", "2b", 0, 0, 0], ["Sr", "2c", "1/3", "2/3", 0.25], ["Pu", "2d", "2/3", "1/3", 0.25], ["Cl", "12i", 0.0181, 0.3701, 0.6364]]}}, "notes_on_the_results": {"notes": ["Through its 6 Cl, Sr shares edges with 3 Pu. Through its 6 Cl, Pu shares edges with 3 Sr. That count leaves out K.", "The formation energy is relative to bcc K, fcc Sr (ferromagnetic in r²SCAN+rVV10, unlike the real metal; the moments lower that metal by about 8 meV per Sr atom), distorted δ-Pu (not its usual form, antiferromagnetic in r²SCAN+rVV10, unlike the real metal) and Cl₂ molecules.", "The SrCl₂ in the mixture lies 9 meV per atom below a measured form, which is in space group Fm-3m (COD 1541509).", "The magnetic order is undecided, since the lowest states are too close to rank with confidence. The spins lie 7.4 Å or more apart and hardly couple, so they would be paramagnetic at all but the lowest temperatures.", "A distortion to a lower symmetry strains the crystal by up to 0.5% and shifts atoms by up to 0.02 Å, which is averaged out in the structure that is given.", "The band gap is direct, at M. Both edges of the gap belong to the majority spin. The valence bands are as high at L, to within 0.01 eV. r²SCAN puts the filled 5f levels of plutonium too high and the empty ones too low, so the real gap may be much wider than r²SCAN's, as it was by 1.5 to 2 eV in our tests of three dioxides."]}, "run_times": {"relaxation_and_ground_state": ["The learned potential PET-OMat, first guess at the structure, which DFT may not use (18 atoms): 10 s on 4 vCPUs (AMD EPYC).", "r²SCAN+rVV10 single point (18 atoms, 18 k-points, spin-polarised): 2.7 min on 4 vCPUs (Intel Xeon).", "r²SCAN+rVV10 single point, 22 runs (spin-polarised): from 26 s (18 atoms, 48 k-points, light settings) to 7.2 min (36 atoms, 45 k-points) on 16 vCPUs (Intel Xeon), summing to 41 min.", "r²SCAN+rVV10 relaxation, 3 runs (18 atoms, spin-polarised): from 2.0 min (75 k-points, 2 steps) to 7.3 min (18 k-points, 11 steps) on 16 vCPUs (Intel Xeon), summing to 13 min.", "r²SCAN+rVV10 relaxation (36 atoms, 9 k-points, spin-polarised, 6 steps): 16 min on 32 vCPUs (Intel Xeon).", "r²SCAN+rVV10 relaxation, with its SCF unconverged (36 atoms, 9 k-points, spin-polarised): 5.5 min on 16 vCPUs (Intel Xeon).", "r²SCAN+rVV10 single point with band energies, 3 runs (18 atoms, spin-polarised): from 65 s (12 k-points, bands at 18 k-points) to 2.9 min (60 k-points, bands at 13 k-points) on 16 vCPUs (Intel Xeon), summing to 6.7 min.", "r²SCAN+rVV10+SOC single point with band energies, 2 runs (18 atoms, 12 k-points): 9.5 min (bands at 18 k-points) and 39 min (with a search for the band edges over many further k-points) on 16 vCPUs (Intel Xeon).", "Together these used 39 vCPU-hours."]}}